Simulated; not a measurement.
{"formula": "Sn", "space_group": "P6_3/mmc", "property": "Mössbauer parameters", "of": {"nucleus": "119Sn"}, "method": {"name": "r²SCAN", "program": "dft", "known_error": "In our tests its isomer shifts missed 27 measured ones by 0.12 mm/s on average, and its splittings were typically a quarter off, and too large for tin(II)."}, "notes": ["The parameters are for atoms at rest. Velocities are for the γ ray of 23.87 keV. The splitting has the sign of eQVzz, for the excited level's tabulated quadrupole moment Q of −132 mb (Stone, IAEA, INDC(NDS)-0833, 2021). A site's number counts its element's sites in the structure's order.", "The isomer shift is against CaSnO₃ or SnO₂, from the density at the nucleus by a straight line that is fitted to the measured shifts of 27 sites. How well it ranks similar crystals hasn't been tested.", "Spin–orbit coupling is left out, which can move the gradients at and beside Sn. In our tests it moved some heavy elements' by next to nothing, and Bi's in Bi₂Se₃ by over half.", "The remaining notes are on the crystal's structure and ground state.", "r²SCAN puts grey tin, the reference for Sn, about 0.1 eV per atom too far below white tin, the metal (against the real difference in Mehl et al., arXiv:2010.07168). So a metal's formation energy can be about 0.1 eV too high for each Sn atom, as our fit to measured intermetallics also finds, with a wide scatter. That changes its energy above the hull only where elemental Sn is a competing phase."], "caution": "Some of these results are doubtful; see the notes after them.", "structure": {"cell": {"a": 3.367, "c": 11.06}, "sites": [["Sn", "2a", 0, 0, 0], ["Sn", "2c", "1/3", "2/3", 0.25]], "relaxed_in": "r²SCAN", "starting_structure": "a calculated one from the Open Quantum Materials Database"}, "values": {"sites": {"Sn1": {"isomer_shift_mm_per_s": 2.92, "quadrupole_splitting_mm_per_s": 0.08, "Vzz_1e21_V_per_m2": -0.99, "asymmetry": 0, "Vzz_axis": "along c"}, "Sn2": {"isomer_shift_mm_per_s": 2.97, "quadrupole_splitting_mm_per_s": -0.05}}, "mean_isomer_shift_mm_per_s": 2.95}, "ground_state": {"method": "r²SCAN", "program": "dft", "energy_above_hull_meV_per_atom": 247, "magnetic_order": "none"}, "notes_on_the_results": {"notes": ["At Sn1, a coarser mesh of k-points changes the quadrupole splitting by 0.02 mm/s.", "At Sn2, a coarser mesh of k-points changes the quadrupole splitting by 0.02 mm/s.", "So its gradient, in 10²¹ V/m², isn't given as a value: Vzz = +0.61 along c and η = 0.", "By Löwdin's projections, Sn1's valence shell holds 1.70 s and 2.27 p electrons, of which the p orbital along the axis of Vzz holds 0.76 electrons, and the two across it 0.75 each on average; Sn2's valence shell holds 1.71 s and 2.25 p electrons, of which the p orbital along the axis of Vzz holds 0.74 electrons, and the two across it 0.75 each on average. These counts move charge from anions to cations, so they compare only between sites with like neighbours, and to about 0.03 electron. In our tests an imbalance of under 0.2 electron followed the gradient poorly. In a few test crystals an s electron was worth about +3.6 mm/s of shift, and a p electron −0.4.", "The remaining notes are on the crystal's structure and ground state.", "Another structure of this formula, a measured one (COD 9008568) in space group Fd-3m, lies 247 meV per atom below the crystal."]}, "run_times": {"this_property": ["r²SCAN single point with electric field gradients (4 atoms, 10,890 k-points): 22 s on 16 vCPUs (Intel Xeon).", "r²SCAN single point with electric field gradients (4 atoms, 4,608 k-points): 24 s on 4 vCPUs (Intel Xeon).", "r²SCAN single point (4 atoms, 2,400 k-points): 32 s on 4 vCPUs (Intel Xeon).", "Together these used 9.6 vCPU-minutes."]}}